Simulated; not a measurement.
{"formula": "DyVO4", "space_group": "I4_1/amd", "property": "an insulator's optical gap, which is its quasiparticle gap less the exciton's binding", "method": {"name": "G₀W₀ with the Bethe–Salpeter equation, starting from the crystal as relaxed in r²SCAN", "program": "dft", "as_run": ["Optical gap by G₀W₀ and the Bethe–Salpeter equation, in the DFT code, from r²SCAN's states on its structure from r²SCAN. Spin–orbit coupling, phonons and the ions' screening are left out."], "by_quantity": ["optical gap: G₀W₀ and the Bethe–Salpeter equation, for the lowest exciton, which may be dark or indirect"], "in_general": "The lowest singlet exciton's binding energy is taken off G₀W₀'s gap from r²SCAN. Spin–orbit coupling, phonons and the ions' screening are left out. The result missed 45 measured optical gaps above 3 eV by 0.4 eV on average, against HSE06's 0.8. It averaged 0.3 eV too low above 5 eV. Those tests extrapolated the basis, where this calculation takes the DFT code's correction for it, and their errors needn't hold where compact d or f levels form a band edge. The DFT code calculates the quasiparticle levels and solves the equation. Our own scripts extrapolate both in k-points, apply the DFT code's correction for the incomplete basis, subtract the binding from the gap, and use the Wannier–Mott formula for an exciton that is too wide.", "caveats": ["No parameter was fitted to measurement, but r²SCAN is G₀W₀'s usual start here because it came nearest to measured gaps in tests, which may have included this crystal.", "Our PAW files hold the 4f electrons of Dy in the core, as those of a trivalent ion, so its 4f moments and levels are left out unless a method treats that shell by name."]}, "notes": ["Optical gap by G₀W₀ and the Bethe–Salpeter equation, in the DFT code, from r²SCAN's states on its structure from r²SCAN. Spin–orbit coupling, phonons and the ions' screening are left out."], "caution": "Some of these results are doubtful; see the notes after them.", "values": {"optical_gap_by_G₀W₀_and_the_Bethe–Salpeter_equation_in_eV": 3.93, "energy_of_the_lowest_direct_exciton_by_G₀W₀_and_the_Bethe–Salpeter_equation_in_eV": 3.93, "excess_of_the_least_direct_gap_over_the_band_gap_by_G₀W₀_before_the_exciton_in_eV": 0, "binding_energy_of_the_exciton_that_the_optical_gap_counts_in_eV": 1.0, "band_gap_by_G₀W₀_before_the_exciton_in_eV": 4.93, "is_found_to_have_a_dark_or_weak_lowest_exciton_with_no_bright_line_within_0.4_eV_(counted_as_no_if_its_brightness_isn't_calculated)": false}, "structure": {"origin_choice": 2, "cell": {"a": 7.121, "c": 6.269}, "sites": [["Dy", "4a", 0, 0.75, 0.125], ["V", "4b", 0, 0.25, 0.375], ["O", "16h", 0, 0.066, 0.2007]], "relaxed_in": "r²SCAN", "starting_structure": "a measured one from the Crystallography Open Database"}, "notes_on_the_results": {"notes": ["Band gap by G₀W₀: 4.93 eV, direct, at Γ. Other k-points, in another valley or along a flat band, lie so near an edge in energy that whether the gap is direct is too close to tell. Taken at face value, the valence band is 0.01 eV lower at a point near k = (0, 0, 0.25) than at Γ. Here k is in the reciprocal axes of the conventional cell.", "On r²SCAN's bands, all moved by one shift, the equation binds the lowest singlet exciton by 1.24 eV below the least direct gap, with an electronic permittivity of 3.73 in the random-phase approximation, after numerical corrections to the 1.23 and 1.23 eV that meshes of 64 and 125 k-points give. On G₀W₀'s own levels, by a run on a coarse mesh, that becomes 1.00 eV.", "The lowest singlet is dark, with an oscillator strength under 0.0001 per nm³. It sets the optical gap all the same, since it can still absorb a little, by itself or with a phonon. The first bright line lies about 297 meV above it.", "Optical gap: 3.93 eV, with a numerical error of about 0.26 eV. That error's share from the basis isn't measured for this crystal, but is taken as 40% of G₀W₀'s correction for it, and at least 0.25 eV.", "The compact d levels of V converge very slowly with the basis in GW, so where they form a band edge, the gap rests on the DFT code's correction for that basis, and may be off by a few tenths of an eV. But its accuracy isn't established for V, where the error may be larger. The 4f electrons of Dy are held in the core, so this is the gap between the other bands, and any 4f level inside it is missed."], "on_the_method": {"caveats": ["The compact d levels of V converge very slowly with the basis in GW, so where they form a band edge, the gap rests on the DFT code's correction for that basis, and may be off by a few tenths of an eV. But its accuracy isn't established for V, where the error may be larger."], "uncertainty_of_the_calculation": {"optical gap": "0.26 eV"}}}, "run_times": {"this_calculation": ["G₀W₀@r²SCAN quasiparticle energies with their ground state (12 atoms, 32 k-points, 409 bands, 100 eV screening cutoff): 3.1 min on 4 vCPUs (AMD EPYC).", "G₀W₀@r²SCAN quasiparticle energies with their ground state (12 atoms, 4×4×4 k-mesh, 409 bands, 100 eV screening cutoff): 5.1 min on 16 vCPUs (Intel Xeon).", "G₀W₀@r²SCAN quasiparticle energies without the basis correction, with their ground state (12 atoms, 4×4×4 k-mesh, 409 bands, 100 eV screening cutoff): 45 s on 4 vCPUs (Intel Xeon).", "G₀W₀@r²SCAN quasiparticle energies with the basis correction, with their ground state (12 atoms, 4×4×4 k-mesh, 299 bands, 100 eV screening cutoff): 49 s on 4 vCPUs (Intel Xeon).", "r²SCAN single point with band energies, 3 runs (12 atoms): from 3 s (4×4×4 k-mesh, bands at 10 k-points) to 17 s (256 k-points, bands at 53 k-points) on 4 vCPUs, summing to 30 s.", "r²SCAN DFPT permittivity and Born charges with their ground state (12 atoms, 72 k-points): 19 s on 16 vCPUs (AMD EPYC).", "BSE@r²SCAN singlet and triplet excitons with their ground state and RPA screening, 5 runs (12 atoms): from 9 s (32 k-points, 20 valence and 10 conduction bands, 128 empty bands in the screening, 50 eV screening cutoff) to 41 s (5×5×5 k-mesh, 20 valence and 10 conduction bands, 128 empty bands in the screening, 50 eV screening cutoff) on 16 vCPUs, summing to 1.9 min.", "BSE@G₀W₀@r²SCAN singlet exciton with its quasiparticle energies and ground state (12 atoms, 4×4×4 k-mesh, 20 valence and 10 conduction bands, 361 empty bands in the screening, 100 eV screening cutoff): 25 min on 16 vCPUs (Intel Xeon).", "Together these used 9.1 vCPU-hours."]}}